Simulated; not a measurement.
{"formula": "CuFe2O4", "space_group": "Imma", "property": "relaxed structure and ground state", "method": {"name": "PBEsol", "program": "dft", "in_general": "The crystal is relaxed with density functional theory in a plane-wave PAW code, using PBEsol, a GGA functional, with spin. DFT starts from a learned potential's guess (PET-MAD or PET-OMat) where that lies near the starting structure, and from the starting structure too where the guess goes far. A few collinear magnetic orders are tried wherever a moment survives, and the relaxation keeps the starting symmetry unless such an order lowers it. All this is at 0 K, for perfectly ordered crystals, without zero-point energy, spin–orbit coupling, a Hubbard U or long-range dispersion forces.", "caveats": ["The ground state's runs didn't search the filling of the open d or f shell, so a state of lower energy, perhaps with a gap, may have been missed.", "CuFe₂O₄ is a mostly inverse spinel, cubic when quenched and tetragonal when cooled slowly, with Cu and Fe mixed on the octahedral sites. This is an ordered model of the wholly inverse one, in Imma."]}, "structure": {"cell": {"a": 5.668, "b": 5.715, "c": 8.762}, "sites": [["Cu", "4a", 0, 0, 0], ["Fe", "4c", 0.25, 0.25, 0.25], ["Fe", "4e", 0, 0.25, 0.6142], ["O", "8h", 0, 0.0137, 0.2673], ["O", "8i", 0.2347, 0.25, 0.0123]], "relaxed_in": "PBEsol", "starting_structure": "a guess, made by putting its elements into the structure of NiFe2O4 from the Materials Project", "before_relaxation": {"space_group": "Imma", "cell": {"a": 5.936, "b": 5.939, "c": 8.341}, "sites": [["Cu", "4a", 0, 0, 0], ["Fe", "4c", 0.25, 0.25, 0.25], ["Fe", "4e", 0, 0.25, 0.6225], ["O", "8h", 0, 0.0135, 0.2477], ["O", "8i", 0.2404, 0.25, 0.0084]]}}, "values": {"volume_Å3_per_atom": 10.14, "density_g_per_cm3": 5.6, "formation_energy_eV_per_atom": -1.069, "band_gap_eV": 0.0, "magnetic_order": "ferrimagnetic", "net_spin_moment_μB_per_formula_unit": 0.81, "largest_atomic_spin_moment_μB": 3.3}, "notes_on_the_results": {"notes": ["Relaxed CuFe₂O₄: space group Imma, 14 atoms in the primitive cell, 10.14 Å³ per atom, 5.60 g/cm³", "Neighbours: Cu has 6 O (4 at 1.96 and 2 at 2.34 Å) [CuO₆ octahedron, uneven bonds, angles 85 to 95°]. Fe1 has 6 O (4 at 1.96 and 2 at 2.08 Å) [FeO₆ octahedron, angles 87 to 93°]. Fe2 has 4 O (2 at 1.83 and 2 at 1.87 Å) [FeO₄ tetrahedron]. O1 has 3 Fe (1 at 1.83 and 2 at 1.96 Å) and 1 Cu at 2.34 Å. O2 has 2 Fe at 1.87 and 2.08 Å and 2 Cu at 1.96 Å. The shortest Fe–Fe distance is 2.83 Å, Cu–Cu 2.86 Å and Cu–Fe 2.97 Å.", "Formation energy: −1.069 eV per atom, from fcc Cu (space group Fm-3m), hcp Fe (space group P6_3/mmc, antiferromagnetic in PBEsol, unlike the real metal; PBEsol puts this form 37 meV per atom lower than bcc Fe) and O₂ molecules.", "Magnetism: ferrimagnetic, with a net moment of 0.81 μB per formula unit (μ₀M = 0.134 T). Spins are parallel out to 2.83 Å, and opposed in all of the Fe1–Fe2 pairs at 3.40 Å and in none of the Fe2–Fe2 pairs at 3.49 Å. The moments within atomic spheres, whose radii are about 0.4 of each atom's shortest bond and so grow with it, are Cu 0.42, Fe1 3.30, Fe2 −2.99, O1 0.05, O2 0.07 μB.", "This is the lowest state found from 33 collinear starts. On one structure close to the final one, rougher runs with fewer k-points give the states these energies in meV per Fe, by the share of pairs that are opposed: this order (none of Fe1–Fe1 at 2.83 Å, all of Fe1–Fe2 at 3.40 Å and none of Fe2–Fe2 at 3.49 Å), −287; none of Fe1–Fe1 at 2.83 Å, all of Fe1–Fe2 at 3.40 Å and all of Fe2–Fe2 at 3.49 Å, −133; all of Fe1–Fe1 at 2.83 Å, half of Fe1–Fe2 at 3.40 Å and all of Fe2–Fe2 at 3.49 Å (0.3 μB on Cu), −30; parallel on Fe1 and Fe2 with Cu opposed (1.3 to 3.0 μB on Fe), 0. With each relaxed and with the full k-points, this state lies 92 meV per Fe below the state whose large Fe spins are parallel. The list leaves out further states, from +3.3 up.", "Band gap (PBEsol): none, as the valence and conduction bands overlap, by at least 0.43 eV. The density of states at the Fermi level, averaged over about 0.1 eV, is 0.27 per eV per atom. Its spin polarisation is 21%, in favour of the minority spin. It isn't a half-metal: the majority spin has a gap of 0.41 eV, but the Fermi level lies 0.28 eV below it."]}, "run_times": {"this_calculation": ["The learned potential PET-OMat, first guess at the structure, which DFT may not use (14 atoms): 7 s on 4 vCPUs (AMD EPYC).", "PBEsol single point, 11 runs (spin-polarised): from 12 s to 3.4 min (both of those: 14 atoms, 5×5×5 k-mesh, light settings) on 4 vCPUs, summing to 12 min.", "PBEsol single point (14 atoms, 128 k-points, spin-polarised, light settings): 87 s on 16 vCPUs (AMD EPYC).", "PBEsol relaxation, 6 runs (14 atoms): from 10 s to 27 s (both of those: 300 k-points, spin-polarised, 6 steps) on 16 vCPUs, summing to 92 s.", "PBEsol single point, 23 runs: from 7 s (14 atoms, 128 k-points, light settings) to 56 s (28 atoms, 64 k-points, spin-polarised, light settings) on 4 vCPUs, summing to 9.1 min.", "PBEsol single point, 5 runs (14 atoms, spin-polarised): from 8 s (5×5×5 k-mesh, light settings) to 16 s (576 k-points) on 16 vCPUs, summing to 50 s.", "PBEsol single point with band energies, 4 runs (14 atoms, 576 k-points, spin-polarised): from 11 s (bands at 4 k-points) to 43 s (bands at 407 k-points) on 16 vCPUs, summing to 2.2 min.", "Together these used 3.0 vCPU-hours."]}}